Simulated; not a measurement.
{"formula": "Al4SiC4", "space_group": "P6_3mc", "property": "point defect", "of": {"defect": "C on Al's site", "site": ["Al", "2a", 0, 0, 0]}, "method": {"name": "DD-RSH-CAM supercell at one k-point, with the atoms held where r²SCAN left them after a search in PBEsol, and corrected for its size", "program": "VASP 6.6.1, with our DFT code for the band gap and the permittivities, and pydefect 0.10.1 for the correction", "known_error": "This sort of defect wasn't checked systematically, but donors' levels deeper than 0.1 eV were 0.4 eV from measured ones on average, and anion vacancies' 0.2 eV."}, "notes": ["The exact exchange is cut off at 7.0 Å, the radius of a sphere of the supercell's volume, but the nearest images lie only 8.7 Å apart. A bond's or an ion's electrons spread over an Å or two, so they partly exchange with their own copies, which lowers the valence band, and can put a level in DD-RSH-CAM too high in the gap by perhaps 0.2 eV.", "The remaining notes are on the crystal's structure and ground state.", "The gap in r²SCAN is typically 20 to 30% too narrow, by our tests."], "caution": "Some of these results are doubtful; see the notes after them.", "values": {"stable_charges": null, "transition_levels": null}, "structure": {"cell": {"a": 3.276, "c": 21.689}, "sites": [["Al", "2a", 0, 0, 0], ["Al", "2b", "1/3", "2/3", 0.0849], ["Al", "2b", "1/3", "2/3", 0.3035], ["Al", "2b", "1/3", "2/3", 0.8956], ["Si", "2a", 0, 0, 0.1858], ["C", "2a", 0, 0, 0.1], ["C", "2a", 0, 0, 0.3488], ["C", "2b", "1/3", "2/3", 0.2132], ["C", "2b", "1/3", "2/3", 0.9836]], "relaxed_in": "r²SCAN", "starting_structure": "a measured one from the Crystallography Open Database"}, "ground_state": {"method": "r²SCAN", "program": "our DFT code", "energy_above_hull_meV_per_atom": 51, "magnetic_order": "none"}, "notes_on_the_results": {"notes": ["Charges from +1 to −1 were calculated, in a supercell of 126 atoms whose images lie 8.7 Å apart. There, at one mean-value k-point, away from Γ, VASP relaxed twelve defect structures with PBEsol, and then, with r²SCAN, the best at each charge that the defect held. A relaxation stops, often at its first step in the second functional, once it is predicted to gain under 4 meV more in the first or 8 meV in the second, and that gain is counted. One that runs out of steps may have up to 50 meV left. The size correction (after Kumagai and Oba) uses a static permittivity of 13.6 to 16.2 by axis. Of three sites it is on the one that is lowest at a charge of +1, by 0.13 and 2.14 eV in PBEsol. Its other charges were started only there, and on another site its levels may differ. Of the four sites that Al has, only three were calculated.", "VASP then ran DD-RSH-CAM on three of the defect's structures and on the perfect cell, with the atoms held. Those are the states that were stable in r²SCAN or might become so, and the hybrid hasn't tested any other charge. The valence-band top is the perfect cell's highest level, moved by r²SCAN's step from its k-point to the true top, and the gap of 2.1 eV is DD-RSH-CAM's by our DFT code. DD-RSH-CAM's share of exact exchange falls from 100% at short range to 14% at long range, which is the inverse of the crystal's electronic permittivity, and is half way between at 0.4 Å.", "Its levels in DD-RSH-CAM aren't settled, since the exact exchange reaches too far for a supercell of this shape.", "Counting from the valence-band top, the study from r²SCAN's energies, in HSE06's gap of 1.9 eV, has (+1/0) at 1.54 eV. That puts (+1/0) 0.39 eV below HSE06's conduction-band bottom. That study's energy at a charge of 0 isn't plain r²SCAN's, whose self-interaction tends to spread a carrier. The trapped electron's energy is taken from its orbital, as calculated in the same structure without that carrier. Not all of that study's levels are settled.", "These further numbers aren't settled. By DD-RSH-CAM's own states, at +1 and 0, (+1/0) lies 0.22 eV below the conduction-band bottom.", "The remaining notes are on the crystal's structure and ground state.", "Learned potentials relaxed some other structures of this formula and put them higher, and DFT didn't calculate them, so one may still be lower."]}, "run_times": {"this_property": ["Our DFT code, r²SCAN DFPT permittivity and Born charges with their ground state (18 atoms, 128 k-points, further k-points of its own for the field's response): 15 s on 16 vCPUs (AMD EPYC).", "Our DFT code, RPA@r²SCAN dielectric matrix at one q-point with its ground state (18 atoms, 9 k-points, 841 empty bands, 150 eV screening cutoff): 30 s on 16 vCPUs (AMD EPYC).", "Our DFT code, DD-RSH-CAM single point (18 atoms, 128 k-points): 41 s on 16 vCPUs (AMD EPYC).", "Our DFT code, r²SCAN single point (18 atoms, 98 k-points): 9 s on 4 vCPUs (Intel Xeon).", "Our DFT code, HSE06 single point (18 atoms, 128 k-points): 42 s on 16 vCPUs (AMD EPYC).", "Our DFT code, r²SCAN single point with band energies (18 atoms, 162 k-points, bands at 4 k-points): 12 s on 4 vCPUs (AMD EPYC).", "Our DFT code, r²SCAN DFPT Γ-point phonons, permittivity and Born charges with their ground state (18 atoms, 128 k-points, further k-points of its own for the field's response): 30 s on 16 vCPUs (AMD EPYC).", "pydefect, finite-size charge corrections, 19 runs: 2 to 7 s each on 4 vCPUs (AMD EPYC), summing to 71 s.", "Its runs, timed or not, include those on the perfect crystal, and the semilocal search for the defect's structures."]}}